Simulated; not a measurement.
{"formula": "La2CoPdO6", "space_group": "R-3", "property": "band gap", "method": {"name": "HSE06, without phonons or spin–orbit coupling", "program": "dft", "known_error": "In our tests on 44 magnetic insulators of 3d metals, HSE06 missed the measured gap, mostly an edge of absorption, by 0.7 eV on average, and was usually too wide."}, "notes": ["Whether the gap is direct is judged in the zone of the magnetic cell, which is twice as large as the crystal's primitive cell and folds its bands.", "The remaining notes are on the crystal's structure and ground state.", "r²SCAN+U can choose the wrong magnetic order, or give one to a crystal that really has none."], "values": {"band_gap_eV": 2.35, "gap_type": "indirect", "least_direct_gap_eV": 2.39, "sizes_of_the_largest_moments_within_atomic_spheres_μB": {"Co": 2.53}}, "structure": {"cell": {"a": 5.663, "c": 13.34}, "sites": [["La", "6c", 0, 0, 0.2508], ["Co", "3a", 0, 0, 0], ["Pd", "3b", 0, 0, 0.5], ["O", "18f", -0.0034, 0.4194, 0.7505]], "relaxed_in": "r²SCAN+U (U = 2.3 eV on Co)", "starting_structure": "a calculated one from the Alexandria database"}, "ground_state": {"method": "r²SCAN+U", "program": "dft", "energy_above_hull_meV_per_atom": 0, "band_gap_eV": 1.53, "magnetic_order": "antiferromagnetic"}, "run_times": {"this_property": ["HSE06 single point (20 atoms, 32 k-points, spin-polarised): 2.9 min on 16 vCPUs (AMD EPYC)."]}}